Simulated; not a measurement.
{"formula": "Ba2Au2Zn3", "space_group": "C2/m", "property": "electric field gradients and quadrupole couplings", "method": {"name": "r²SCAN", "program": "dft", "known_error": "These runs use's own PAW data, which differ from the ground state's."}, "notes": ["The gradients are for atoms at rest. Vzz is the tensor's principal value of largest size. A coupling is the size of eQVzz/h, for the isotope's tabulated quadrupole moment Q (Stone, IAEA, INDC(NDS)-0833, 2021). A site's number counts its element's sites in the structure's order.", "Spin–orbit coupling is left out, which can move the gradients at and beside Au. In our tests it moved some heavy elements' by next to nothing, and Bi's in Bi₂Se₃ by over half."], "caution": "Some of these results are doubtful; see the notes after them.", "structure": {"cell": {"a": 11.984, "b": 4.246, "c": 7.914, "beta": 119.85}, "sites": [["Ba", "4i", 0.3702, 0, 0.2443], ["Au", "4i", 0.3631, 0, 0.7936], ["Zn", "2a", 0, 0, 0], ["Zn", "4i", 0.1565, 0, 0.4259]], "relaxed_in": "r²SCAN", "starting_structure": "a calculated one from the Alexandria database"}, "values": {"sites": {"Ba": {"Vzz_1e21_V_per_m2": -14.6, "asymmetry": 0.56, "isotope": "137Ba", "quadrupole_coupling_size_MHz": 83.0, "highest_NQR_line_MHz": 43.6}, "Au": {"Vzz_1e21_V_per_m2": 24.2, "asymmetry": 0.27, "Vzz_axis": "at 72° to its shortest bond (to Zn)", "isotope": "197Au", "quadrupole_coupling_size_MHz": 320, "highest_NQR_line_MHz": 162}, "Zn1": {"Vzz_1e21_V_per_m2": 7.18, "asymmetry": 0.19, "isotope": "67Zn", "quadrupole_coupling_size_MHz": 21.2, "highest_NQR_line_MHz": 6.31}, "Zn2": {"Vzz_1e21_V_per_m2": 3.29, "asymmetry": 0.55, "isotope": "67Zn", "quadrupole_coupling_size_MHz": 9.71, "highest_NQR_line_MHz": 2.77}}}, "ground_state": {"method": "r²SCAN", "program": "dft", "energy_above_hull_meV_per_atom": 84, "magnetic_order": "none"}, "notes_on_the_results": {"notes": ["By Löwdin's projections in the DFT code, Au's d orbitals hold 9.73 electrons, and dxy + dx²−y² − (dxz + dyz)/2 − dz² is 0.00, with z along the axis of Vzz. These counts move charge from anions to cations, so they compare only between sites with like neighbours, and to about 0.03 electron. A positive imbalance makes Vzz more positive, but uneven p orbitals, which aren't counted, often outweigh it.", "The gradient at Au is less sure than the known error says. Those of linear gold(I) were 11 to 38% too small, and those of square-planar gold(III) up to 1.9 mm/s off, most of all where the measured one is near zero.", "At Ba, Zn1 and Zn2, a coarser mesh of k-points may change the gradient by up to a quarter, or by 0.04 × 10²¹ V/m² where it is small."]}, "run_times": {"this_property": ["r²SCAN single point with electric field gradients (7 atoms, 2,304 k-points): 69 s on 16 vCPUs (Intel Xeon).", "r²SCAN single point with electric field gradients on a coarser k-mesh as a check (7 atoms, 1,080 k-points): 46 s on 4 vCPUs (Intel Xeon).", "r²SCAN single point (7 atoms, 576 k-points): 8 s on 16 vCPUs (AMD EPYC).", "Together these used 24 vCPU-minutes."]}}